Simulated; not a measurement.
{"formula": "Sr4MnN4", "space_group": "Pnma", "property": "refractive index and optical absorption", "method": {"name": "r²SCAN by independent particles, moved to HSE06's gap, without excitons, local fields, phonons or spin–orbit coupling", "program": "dft", "known_error": "We have no test on magnets, and in our tests on 54 other crystals with direct gaps over 1.2 eV, it missed the refractive index measured below the gap by 3% on average."}, "notes": ["The onsets share the error of HSE06's gap. In our tests on 44 magnetic insulators of 3d metals, HSE06 missed the measured gap, mostly an edge of absorption, by 0.7 eV on average, and was usually too wide.", "The remaining notes are on the crystal's structure and ground state.", "r²SCAN can choose the wrong magnetic order, or give one to a crystal that really has none."], "caution": "Some of these results are doubtful; see the notes after them.", "values": {"refractive_index_at_long_wavelengths": 2.36, "electronic_permittivity": 5.59, "refractive_index_at_589_nm": 2.41, "refractive_index_at_589_nm_by_polarisation": {"along a": 2.35, "along b": 2.43, "along c": 2.44}, "birefringence_at_long_wavelengths": 0.176, "birefringence_at_589_nm": 0.098, "abbe_number": null, "onset_of_direct_absorption_at_1_per_μm_eV": 1.86, "onset_above_band_gap_eV": 0.0, "onset_of_direct_absorption_at_10_per_μm_eV": 2.93, "direct_absorption_at_589_nm_per_μm": 0.52, "efficiency_of_an_ideal_solar_cell_0.5_μm_thick_by_direct_absorption_percent": 21.3}, "structure": {"cell": {"a": 11.647, "b": 5.239, "c": 11.47}, "sites": [["Sr", "4c", 0.0558, 0.25, 0.1118], ["Sr", "4c", 0.2292, 0.25, 0.4763], ["Sr", "4c", 0.3614, 0.25, 0.1627], ["Sr", "4c", 0.4082, 0.25, 0.8196], ["Mn", "4c", 0.1349, 0.25, 0.8524], ["N", "4c", 0.0687, 0.25, 0.335], ["N", "4c", 0.1812, 0.25, 0.7133], ["N", "4c", 0.2328, 0.25, 0.9722], ["N", "4c", 0.4968, 0.25, 0.609]], "relaxed_in": "r²SCAN", "starting_structure": "a calculated one from the Materials Project"}, "ground_state": {"method": "r²SCAN", "program": "dft", "energy_above_hull_meV_per_atom": 46, "magnetic_order": "antiferromagnetic"}, "notes_on_the_results": {"notes": ["Every transition is moved up by 1.11 eV, which makes the least direct gap 1.86 eV, as in HSE06. That is also its band gap.", "The transition across r²SCAN's least direct gap is weak: its Kane energy 2|p|²/m is 0.02 eV, as a mean over polarisations (0.03 along a, 0.00 along b and 0.02 along c). Several states lie at each end, and the Kane energy is summed over those at one end. The first transition at that point whose mean Kane energy is 1 eV or more lies 1.75 eV higher.", "The polarisations' onsets lie close together: their spread, from where one reaches 1 per μm to where all do, is 0.07 eV.", "Up to 9 eV, the mean ε₂, smoothed by 0.1 eV, has peaks of 1.2 at 2.0 eV and 7.0 at 5.4 eV.", "Light of 589 nm lies above the direct gap, so the index there is the real part of a complex one, which we haven't tested and which can change fast with the wavelength. The mean index doesn't rise from 656 nm to 486, where it is 2.79 and 2.79, so it has no Abbe number.", "Sunlight (AM1.5G) offers 18.1 mA/cm² above the band gap of 1.86 eV, of which a film 500 nm thick on a mirror, with no reflection at its front, absorbs 14.9. With only the radiative loss of a perfect absorber with that gap, a film's efficiency would be 21.3%. That is as uncertain as the absorption near the edge.", "The shift exceeds the gap that it corrects, so the strength of the absorption near the edge is uncertain. Where that absorption is strong, the index is uncertain too, even at long wavelengths. In a magnet one shift for all transitions is crude, and those within an ion's own shell, which colour many such crystals, are missing.", "The order of its spins splits polarisations that the given structure makes alike, so the spread of the onsets is unsure, and the birefringence may owe something to that order.", "The remaining notes are on the crystal's structure and ground state.", "Learned potentials relaxed some other structures of this formula and put them higher, and DFT didn't calculate them, so one may still be lower.", "Without a U, the gap in r²SCAN of a compound with moments on an open d shell can be several times too narrow."]}, "run_times": {"this_property": ["HSE06 single point with band energies (72 atoms, 4 k-points, bands at 2 k-points, spin-polarised): 1.8 min on 32 vCPUs (AMD EPYC).", "r²SCAN single point with independent-particle optics (72 atoms, 36 k-points, 769 bands, k·p interpolation between the k-points, spin-polarised): 11 min on 16 vCPUs (AMD EPYC).", "r²SCAN single point with independent-particle optics (72 atoms, 36 k-points, 1 k-point for the optics, 298 empty bands, spin-polarised): 7.0 min on 16 vCPUs (AMD EPYC).", "Together these used 5.8 vCPU-hours."]}}